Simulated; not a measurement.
{"formula": "La2IrSn2", "space_group": "C2/m", "property": "electric field gradients and quadrupole couplings", "method": {"name": "r²SCAN", "program": "dft", "known_error": "These runs use's own PAW data, which differ from the ground state's."}, "notes": ["The gradients are for atoms at rest. Vzz is the tensor's principal value of largest size. A coupling is the size of eQVzz/h, for the isotope's tabulated quadrupole moment Q (Stone, IAEA, INDC(NDS)-0833, 2021). A site's number counts its element's sites in the structure's order.", "Spin–orbit coupling is left out, which can move the gradients at and beside Ir and Sn. In our tests it moved some heavy elements' by next to nothing, and Bi's in Bi₂Se₃ by over half."], "caution": "Some of these results are doubtful; see the notes after them.", "values": {"sites": {"La1": {"Vzz_1e21_V_per_m2": -9.02, "asymmetry": 0.51, "isotope": "139La", "quadrupole_coupling_size_MHz": 44.9, "highest_NQR_line_MHz": 9.38}, "La2": {"Vzz_1e21_V_per_m2": 3.92, "asymmetry": 0.26, "isotope": "139La", "quadrupole_coupling_size_MHz": 19.5, "highest_NQR_line_MHz": 4.16}, "Ir": {"Vzz_1e21_V_per_m2": 15.5, "asymmetry": 0.12, "Vzz_axis": "towards a neighbouring Sn", "isotope": "191Ir", "quadrupole_coupling_size_MHz": 306, "highest_NQR_line_MHz": 154}, "Sn1": {"Vzz_1e21_V_per_m2": 20.0, "asymmetry": 0.1}, "Sn2": {"Vzz_1e21_V_per_m2": 16.4, "asymmetry": 0.07}}}, "structure": {"cell": {"a": 11.556, "b": 4.624, "c": 11.407, "beta": 116.37}, "sites": [["La", "4i", 0.0015, 0, 0.1676], ["La", "4i", 0.1927, 0, 0.6291], ["Ir", "4i", 0.2736, 0, 0.1722], ["Sn", "4i", 0.3347, 0, 0.9521], ["Sn", "4i", 0.4833, 0, 0.6206]], "relaxed_in": "r²SCAN", "starting_structure": "a calculated one from the Alexandria database"}, "ground_state": {"method": "r²SCAN", "program": "dft", "energy_above_hull_meV_per_atom": 19, "magnetic_order": "none"}, "notes_on_the_results": {"notes": ["By Löwdin's projections in the DFT code, Ir's d orbitals hold 8.10 electrons, and dxy + dx²−y² − (dxz + dyz)/2 − dz² is −0.02, with z along the axis of Vzz. These counts move charge from anions to cations, so they compare only between sites with like neighbours, and to about 0.03 electron. A positive imbalance makes Vzz more positive, but uneven p orbitals, which aren't counted, often outweigh it.", "The gradient at Ir is less sure than the known error says.", "At La1, La2, Sn1 and Sn2, a coarser mesh of k-points may change the gradient by up to a quarter, or by 0.04 × 10²¹ V/m² where it is small."]}, "run_times": {"this_property": ["r²SCAN single point with electric field gradients (10 atoms, 1,512 k-points): 70 s on 16 vCPUs (Intel Xeon).", "r²SCAN single point with electric field gradients on a coarser k-mesh as a check (10 atoms, 800 k-points): 1.8 min on 4 vCPUs (Intel Xeon).", "r²SCAN single point (10 atoms, 384 k-points): 29 s on 16 vCPUs (AMD EPYC).", "Together these used 34 vCPU-minutes."]}}